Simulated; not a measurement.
{"formula": "MgZnO2", "space_group": "I-42d", "property": "lattice thermal conductivity", "of": {"temperature_K": 300}, "method": {"name": "the phonons' Boltzmann equation with three-phonon, four-phonon and isotope scattering, and wave-like tunnelling between branches, on forces from r²SCAN", "program": "The DFT code, phono3py 4.13 and FourPhonon 1.3, with our own scripts for the force constants", "known_error": "In our test of r²SCAN near 300 K on 44 crystals that are bonded in three dimensions, it lay typically 13% above single crystals' measured values and 50% above polycrystals', and one in ten was off by a factor of 2."}, "notes": ["Mg and Zn are ordered here on sites with like surroundings, over which a real sample may mix them at random. The conductivity is the ordered model's. Scattering by disorder is left out, so the disordered alloy's may be several times lower, above all where it mixes unlike masses.", "The conductivity is a mean over directions, for the perfect lattice as it is at 0 K, whether or not that survives to this temperature.", "The force constants were fitted to the forces in 140 randomly displaced supercells, with Born charges found by perturbation theory with r²SCAN.", "The strongest bonds set the cubic forces' share, which says little of a loosely held atom.", "The carriers' medians are weighted by the heat that each mode carries, and that of the free path needn't be the product of the other two. These medians follow whichever modes still carry the heat, so more scattering can raise them.", "Branches are counted from the lowest at each wavevector.", "The phonons' mesh has 1,210 wavevectors, and a listed mode's share of the heat is that of all its equivalent wavevectors together. The modes nearest Γ also stand for the longer waves that the mesh misses, so their shares, and those of the lowest frequencies, depend on the mesh.", "Tunnelling between branches is in the conductivity, and is left out of the shares of the heat and of the medians.", "The grains' walls are taken to scatter every phonon. The values by axis within one grain have the bulk crystal's tunnelling.", "Wavevectors q are in the reciprocal axes of the conventional cell.", "The remaining notes are on the crystal's structure and ground state.", "The gap in r²SCAN is typically 20 to 30% too narrow, by our tests."], "caution": "The crystal's structure or ground state is in some doubt; see the notes after the results.", "structure": {"cell": {"a": 4.541, "c": 9.161}, "sites": [["Mg", "4a", 0, 0, 0], ["Zn", "4b", 0, 0, 0.5], ["O", "8d", 0.2472, 0.25, 0.125]], "relaxed_in": "r²SCAN", "starting_structure": "a calculated one from the Alexandria database"}, "values": {"conductivity_W_per_m_K": 30, "conductivity_by_axis_W_per_m_K": {"a": 29, "b": 29, "c": 31}, "isotopically_pure_conductivity_W_per_m_K": 31, "conductivity_in_100_nm_grains_W_per_m_K": 14, "conductivity_by_axis_within_one_100_nm_grain_W_per_m_K": {"a": 13, "b": 13, "c": 14}, "frequency_below_which_heat_is_carried_in_100_nm_grains_cm-1": {"50%": 99, "90%": 239}, "percent_of_heat_by_the_lowest_three_branches_in_100_nm_grains": 69, "lattice_thermal_diffusivity_mm2_per_s": 11, "isochoric_heat_capacity_MJ_per_m3_K": 2.67, "heat_carriers": {"median_free_path_nm": 130, "median_speed_km_per_s": 3.8, "median_lifetime_ps": 30, "percent_of_heat_capacity_that_carries_half_the_heat": 1.0}, "frequency_below_which_heat_is_carried_cm-1": {"50%": 70, "90%": 164}, "percent_of_heat_by_frequency_cm-1": {"0 to 25": 4, "25 to 50": 26, "50 to 75": 23, "75 to 100": 20, "100 to 125": 10, "125 to 150": 5, "150 to 175": 3, "175 to 200": 1, "200 to 225": 2, "225 to 250": 2, "over 250": 4}, "percent_of_heat_by_branch": {"1": 30, "2": 33, "3": 21, "4": 2, "5": 3, "6": 2, "7 to 24": 9}, "modes_that_carry_the_most_heat": [{"branch": 2, "at": "q = (1/11, 0, 0)", "equivalent_wavevectors": 4, "frequency_cm-1": 28, "speed_km_per_s": 4.1, "lifetime_ps": 370, "percent_of_heat": 5.3}, {"branch": 3, "at": "q = (1/11, 0, 1/5)", "equivalent_wavevectors": 8, "frequency_cm-1": 69, "speed_km_per_s": 6.6, "lifetime_ps": 59, "percent_of_heat": 4.1}, {"branch": 3, "at": "q = (1/11, 0, 0)", "equivalent_wavevectors": 4, "frequency_cm-1": 41, "speed_km_per_s": 6.1, "lifetime_ps": 110, "percent_of_heat": 3.7}, {"branch": 1, "at": "q = (1/11, 0, 0)", "equivalent_wavevectors": 4, "frequency_cm-1": 24, "speed_km_per_s": 3.7, "lifetime_ps": 270, "percent_of_heat": 3.2}, {"branch": 2, "at": "q = (0, 0, 1/5)", "equivalent_wavevectors": 2, "frequency_cm-1": 29, "speed_km_per_s": 4.0, "lifetime_ps": 320, "percent_of_heat": 2.5}, {"branch": 1, "at": "q = (0, 0, 1/5)", "equivalent_wavevectors": 2, "frequency_cm-1": 29, "speed_km_per_s": 4.0, "lifetime_ps": 320, "percent_of_heat": 2.5}, {"branch": 3, "at": "q = (1/11, 1/11, 0)", "equivalent_wavevectors": 4, "frequency_cm-1": 64, "speed_km_per_s": 6.6, "lifetime_ps": 72, "percent_of_heat": 2.4}, {"branch": 3, "at": "q = (0, 0, 1/5)", "equivalent_wavevectors": 2, "frequency_cm-1": 45, "speed_km_per_s": 6.1, "lifetime_ps": 110, "percent_of_heat": 2.0}], "heat_capacity_weighted_anharmonic_linewidth_percent_of_frequency": 0.83, "cubic_forces_at_classical_thermal_displacements_percent_of_harmonic": 20, "four_phonon_percent_of_heat_carrying_phonons_scattering": 5, "tunnelling_percent_of_conductivity": 1}, "ground_state": {"method": "r²SCAN", "program": "dft", "energy_above_hull_meV_per_atom": 69, "magnetic_order": "none"}, "notes_on_the_results": {"notes": ["The conductivity would be 6% higher without four-phonon scattering, and 1% lower in the relaxation-time approximation.", "Our own correction for the longest sound waves, which phono3py's mesh samples poorly, gives 13% of the conductivity.", "By the fitted force constants, the lowest optical mode at Γ is 155 cm⁻¹, moving the atoms mostly perpendicular to c, with 85% of its kinetic energy on Zn; and the lowest mode of the waves that double the cell, at q = (1/2, 0, 1/2), is 103 cm⁻¹, with 83% of its kinetic energy on Zn and 14% on O.", "A separate calculation of its harmonic spectrum, by frozen waves, found no imaginary mode at its own wavevectors.", "The remaining notes are on the crystal's structure and ground state.", "Another structure of this formula, one from the Materials Project in space group R-3m, lies 19 meV per atom below the crystal."]}, "run_times": {"this_property": ["Drawing of randomly displaced supercells: 1 s on 4 vCPUs (Intel Xeon).", "r²SCAN single point, 142 runs: from 7 s (24 atoms, 9 k-points) to 29 s (40 atoms, 12 k-points) on 4 vCPUs (AMD EPYC), summing to 36 min.", "r²SCAN single point, 2 runs (40 atoms, 16 k-points): 11 s each on 16 vCPUs (AMD EPYC).", "r²SCAN DFPT permittivity and Born charges with their ground state (8 atoms, 147 k-points, further k-points of its own for the field's response): 22 s on 4 vCPUs (AMD EPYC).", "phono3py and FourPhonon, phonon Boltzmann transport with three-phonon scattering and randomly sampled four-phonon processes, after a fit of force constants to given forces (8 atoms, 1,210 three-phonon q-points): 3.5 min on 16 vCPUs (AMD EPYC).", "Together these used 3.5 vCPU-hours."]}}